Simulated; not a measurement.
{"formula": "CsLiHfSe3", "space_group": "Cmcm", "property": "band gap", "method": {"name": "HSE06, without phonons or spin–orbit coupling, but for the values that name the coupling", "program": "dft", "known_error": "In our tests on 150 semiconductors to which it gave 1 to 4 eV, HSE06 missed the measured gap by 0.3 eV on average, and was up to about 1 eV too narrow in ionic ones."}, "notes": ["The change that spin–orbit coupling makes to the gap is from HSE06 made self-consistent with it.", "In our tests on 16 gaps under 4 eV, HSE06 with the coupling was 0.2 eV narrower than measured on average, and it can be 1 eV narrower in an ionic crystal.", "Coordinates of k are in the reciprocal axes of the conventional cell."], "structure": {"cell": {"a": 3.937, "b": 15.591, "c": 10.401}, "sites": [["Cs", "4c", 0, 0.2596, 0.25], ["Li", "4c", 0, 0.5421, 0.25], ["Hf", "4a", 0, 0, 0], ["Se", "4c", 0, 0.9507, 0.25], ["Se", "8f", 0, 0.3851, 0.5418]], "relaxed_in": "r²SCAN+rVV10", "starting_structure": "a calculated one from the Open Quantum Materials Database"}, "values": {"band_gap_eV": 1.89, "gap_type": "indirect", "valence_top_at": "Γ", "conduction_bottom_at": "zone-boundary point k = (0.5, 0.5, 0)", "least_direct_gap_eV": 1.94, "least_direct_gap_at": "Γ", "band_gap_with_spin_orbit_eV": 1.76, "least_direct_gap_with_spin_orbit_eV": 1.82}, "ground_state": {"method": "r²SCAN+rVV10", "program": "dft", "energy_above_hull_meV_per_atom": 0, "band_gap_eV": 1.43, "band_gap_with_spin_orbit_eV": 1.32, "magnetic_order": "none"}, "run_times": {"this_property": ["HSE06 single point with band energies, 2 runs (12 atoms): 40 s (20 k-points, bands at 2 k-points) and 68 s (81 k-points, bands at 7 k-points) on 16 vCPUs (Intel Xeon).", "HSE06+SOC single point with band energies (12 atoms, 20 k-points, bands at 2 k-points): 1.8 min on 32 vCPUs (Intel Xeon).", "Together these used 86 vCPU-minutes."]}}